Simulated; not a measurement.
{"formula": "Ca8Rh2Au3", "space_group": "Cmmm", "property": "plasma frequency and Fermi velocity", "method": {"name": "r²SCAN", "program": "The DFT code and BoltzTraP2 26.3.1", "known_error": "In our tests on 28 metals, its plasma frequencies missed the measured ones by 13% in the median and were mostly too high, most of all in the magnets Fe and FeSn, at 1.7 and 2.6 times the measured."}, "notes": ["BoltzTraP2 interpolated the bands from 312 irreducible k-points. The sums over the Fermi surface are at 300 K, without spin–orbit coupling. The plasma frequency is Drude's, unscreened. All electrons are taken to have one mean free path λ, which isn't calculated. Correlations that make electrons heavier are left out."], "values": {"plasma_frequency_eV": 2.73, "rms_fermi_velocity_1e5_m_per_s": 4.65, "resistivity_times_mean_free_path_1e-16_ohm_m2": 31.4, "lowest_plasma_frequency_eV": 2.34, "highest_plasma_frequency_eV": 2.96, "resistivity_times_mean_free_path_along_best_axis_1e-16_ohm_m2": 25.9, "resistivity_times_mean_free_path_along_worst_axis_1e-16_ohm_m2": 42.6}, "structure": {"cell": {"a": 9.916, "b": 14.094, "c": 4.971}, "sites": [["Ca", "4i", 0, 0.1322, 0], ["Ca", "4i", 0, 0.3691, 0], ["Ca", "8q", 0.2474, 0.1312, 0.5], ["Rh", "4j", 0, 0.254, 0.5], ["Au", "2c", 0.5, 0, 0.5], ["Au", "4g", 0.2499, 0, 0]], "relaxed_in": "r²SCAN", "starting_structure": "a calculated one from the Alexandria database"}, "ground_state": {"method": "r²SCAN", "program": "dft", "energy_above_hull_meV_per_atom": 65, "magnetic_order": "none"}, "notes_on_the_results": {"notes": ["The plasma frequency is 2.96 eV along c, 2.84 along a and 2.34 along b, with a root mean square of 2.73. On their own k-mesh, these sums have 0.35 states per eV and atom at the Fermi level.", "The resistivity times λ is 25.9 × 10⁻¹⁶ Ω m² along c, 29.9 along a and 42.6 along b, with a harmonic mean of 31.4."]}, "run_times": {"this_property": ["r²SCAN single point with band energies, 5 runs (13 atoms, 120 k-points): from 15 s (bands at 312 k-points) to 2.0 min (bands at 320 k-points) on 16 vCPUs, summing to 4.5 min.", "BoltzTraP2, band interpolation and Boltzmann transport, 3 runs (13 atoms, 8 bands): from 3 s (48 irreducible k-points) to 3 s (312 irreducible k-points) on 4 vCPUs (AMD EPYC), summing to 9 s.", "Together these used 72 vCPU-minutes."]}}